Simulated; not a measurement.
{"formula": "NaTlZrF6", "space_group": "P-31c", "property": "relaxed structure and formation energy", "method": {"name": "r²SCAN", "program": "our DFT code", "known_error": "On oxides and halides in our tests, it missed measured formation enthalpies by 0.07 eV per atom and volumes by 1% on average. Its competing phases and elements may have used any of our builds. Put on one zero, their energies agreed within 0.13 meV per atom in nine of ten, but about one magnetic run in fifty ended in another state."}, "notes": ["A learned potential took the relaxation's first steps, and DFT finished it. No distortion of lower symmetry was looked for, except any that an order of spins or orbitals brings, so the crystal may be unstable against one.", "The values with spin–orbit coupling rest on a further run, with no atom moved. All the others leave it out. In our tests on six compounds, our DFT code and VASP differed by 0.01 eV per atom on average in the coupling's effect on the formation energy.", "The hull is built from a list of measured and predicted phases of these elements, in the same method. Most of those were relaxed by a learned potential and then loosely by DFT, which in a few left the potential's cell as it was.", "In our tests the cohesive energies of 22 transition metals missed by 0.4 eV per atom on average, and a compound carries its elements' errors in proportion.", "Without spin–orbit coupling, which lowers free atoms of Tl, Pb, Bi and Po, the cohesive energy is too high.", "The formation energy is relative to bcc Na, hcp Tl, ω-Zr (lower in r²SCAN than its usual form) and F₂ molecules.", "Our list of phases has no other structure of this formula, so none was compared.", "The gap of a halide in r²SCAN is typically 25 to 35% too narrow, by our tests.", "With spin–orbit coupling a gap in r²SCAN is usually too narrow, so it needn't be nearer the real one than the gap without."], "values": {"formation_energy_eV_per_atom": -3.36, "energy_above_hull_meV_per_atom": 42, "cohesive_energy_eV_per_atom": 4.93, "band_gap_eV": 5.97, "gap_is_direct": true, "least_direct_gap_eV": 5.97, "density_g_per_cm3": 4.24, "volume_Å3_per_atom": 18.81, "magnetic_order": "none", "formation_energy_with_spin_orbit_eV_per_atom": -3.337, "band_gap_with_spin_orbit_eV": 5.67, "least_direct_gap_with_spin_orbit_eV": 5.67, "dimensions_of_bonding": 3, "is_polar": false, "nearest_neighbours_Å": {"Zr–F": 2.02, "Na–F": 2.3, "Tl–F": 2.81}, "neighbours": {"Na": "6 F at 2.30 Å [NaF₆ octahedron, angles 71 to 98°]", "Tl": "6 F at 2.81 Å [TlF₆ octahedron, angles 87 to 93°]", "Zr": "6 F at 2.02 Å [ZrF₆ octahedron, angles 83 to 94°]", "F": "1 Zr at 2.02 Å, 1 Na at 2.30 Å and 1 Tl at 2.81 Å"}, "shortest_distances_of_other_pairs_Å": {"Na–Zr": 3.39}, "lowest_mixture_of_other_formulas": [{"formula": "Tl2ZrF6", "space_group": "C2/c", "share_of_atoms": 0.5, "formation_energy_eV_per_atom": -3.16, "structure_is_by_analogy": true}, {"formula": "Na5Zr2F13", "space_group": "C2/m", "share_of_atoms": 0.347, "formation_energy_eV_per_atom": -3.587, "structure_is_from": "the Materials Project"}, {"formula": "Na7Zr6F31", "space_group": "R3", "share_of_atoms": 0.153, "formation_energy_eV_per_atom": -3.775, "structure_is_from": "the Materials Project"}], "energy_above_that_mixture_meV_per_atom": 42}, "structure": {"cell": {"a": 5.864, "c": 11.368}, "sites": [["Na", "2c", "1/3", "2/3", 0.25], ["Tl", "2b", 0, 0, 0], ["Zr", "2d", "2/3", "1/3", 0.25], ["F", "12i", 0.0348, 0.3966, 0.6507]], "relaxed_in": "r²SCAN", "before_relaxation": {"source": "a calculated one from the Alexandria database", "space_group": "P-31c", "cell": {"a": 5.999, "c": 11.34}, "sites": [["Na", "2c", "1/3", "2/3", 0.25], ["Tl", "2b", 0, 0, 0], ["Zr", "2d", "2/3", "1/3", 0.25], ["F", "12i", 0.0368, 0.3985, 0.6494]]}}, "notes_on_the_results": {"notes": ["Through its 6 F, Na shares edges with 3 Zr, and corners with 6 Tl. Through its 6 F, Tl shares corners with 6 Na and 6 Zr. Through its 6 F, Zr shares edges with 3 Na, and corners with 6 Tl.", "No moments survive from a start with parallel spins.", "The band gap is direct, at Γ."]}, "run_times": {"relaxation_and_ground_state": ["The learned potential PET-MAD, first guess at the structure, which DFT may not use (18 atoms): 15 s on 4 vCPUs (AMD EPYC).", "Our DFT code, r²SCAN single point, 2 runs (18 atoms, 32 k-points): 8 s and 14 s (spin-polarised) on 4 vCPUs (Intel Xeon).", "Our DFT code, r²SCAN relaxation (18 atoms, 32 k-points, 7 steps): 21 s on 4 vCPUs (Intel Xeon).", "Our DFT code, r²SCAN relaxation (18 atoms, 150 k-points, 2 steps): 6 s on 16 vCPUs (AMD EPYC).", "Our DFT code, r²SCAN single point with band energies (18 atoms, 32 k-points, bands at 38 k-points): 6 s on 16 vCPUs (Intel Xeon).", "Our DFT code, r²SCAN single point with band energies (18 atoms, 32 k-points, bands at 3 k-points): 9 s on 4 vCPUs (Intel Xeon).", "Our DFT code, r²SCAN+SOC single point with band energies, 2 runs (18 atoms, 32 k-points): 11 s (bands at 9 k-points) and 17 s (with a search for the band edges over many further k-points) on 16 vCPUs (Intel Xeon).", "Together these used 15 vCPU-minutes."]}}